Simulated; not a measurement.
{"material": "Pm-3n Nb₃Au(110) on Pbcn W₂C(010)", "family": "joints between two conductors", "design": {"substrate": "W2C", "film": "Nb3Au", "fit": 1}, "method": "One abrupt interface between two stoichiometric slabs in vacuum, at 0 K, with the film strained to the substrate. Indices are on the axes of each space group's standard setting. Each crystal was relaxed beforehand in r²SCAN+rVV10 in VASP. The learned potential PET-MAD ranked its faces and endings, and with D3 chose the arrangement, and but for magnetic metals and some other magnets set the film's thinning and inner displacements and each slab's far face, which DFT holds as they are. r²SCAN+rVV10 in our DFT code (PAW, 480 eV, dipole correction) relaxed up to 6 Å on each side of the interface, and the same atoms of each slab alone, for up to three pairs of endings. The values are those of the pair with the highest work of separation less the cost of its two cuts, which is the potential's less what the bare slabs gain in DFT.", "check_against_measurements": {"summary": "The works were compared with published values for 30 pairs. The 6 pairs of solid elements, whose values rest on estimated surface energies, were 0.27 J/m² off (root mean square), but the 24 of a metal on a carbide, nitride or boride, mostly measured as liquid drops and then raised by 28% (the median by which the solid metals' calculated surface energies exceed their liquids' measured surface tensions), were 1.3 J/m² too high on average, and their differences hardly beat predicting none (1.15 against 1.26 J/m²). The work functions of 41 faces, nearly all of elements, were 0.31 eV off, and 0.11 eV too low on average. Works between other compounds, and the distance, are unchecked. About a fifth of the library was added after this comparison: most of its magnets, ordered alloys and semimetals, every crystal of over 24 atoms, and those with Pr, Nd or a noble gas.", "properties": {"work of separation": {"bar": "missed, with an error in a change of 1.18 J/m², against a bar of 0.45 and 1.44 for predicting no change", "least_change_taken_as_resolved": "1.45 J/m²"}, "contact potential": {"bar": "missed, with an error in a change of 0.41 eV, against a bar of 0.30 and 0.82 for predicting no change", "least_change_taken_as_resolved": "0.45 eV"}}}, "warnings": ["Nothing tests how far the two crystals would react in time, or whether this interface could be grown. Other faces, endings or oxygen contents can give very different values."], "substrate": {"formula": "W2C", "space_group": "Pbcn", "lattice_lengths_A": [4.705, 6.063, 5.194], "face": "(010)", "cells_in_the_ending": 1, "outer_planes_before_relaxing": "W₂C, W₂C at 1.6 Å", "on_the_relaxed_bare_face": "each element's outermost atom lies at a depth of 0.0 Å for C and 0.3 Å for W", "bare_work_function_eV": 4.73}, "film": {"formula": "Nb3Au", "space_group": "Pm-3n", "lattice_lengths_A": [5.203, 5.203, 5.203], "face": "(110)", "cells_in_the_ending": 1, "outer_planes_before_relaxing": "Nb₂, Nb₂ at 0.9 Å, Au₂ at 1.8 Å, Nb₂ at 2.8 Å", "on_the_relaxed_bare_face": "each element's outermost atom lies at a depth of 0.0 Å for Nb and 1.5 Å for Au", "note": "The lattice lengths are the unstrained crystal's, and the bare levels the strained film's.", "bare_work_function_eV": 4.28}, "fit": "2 cells of Nb₃Au(110) on 3 of W₂C(010), with [001] along [001], in 73.3 Å² and 136 atoms; the film is strained by −0.2% and −4.1% in the plane and +3.3% along its normal", "values": {"work_of_separation_J_per_m2": 5.7, "shortest_distance_across_A": 2.16, "contact_potential_eV": -0.45}, "standard_errors": {}, "definitions": {"work_of_separation_J_per_m2": "The energy to part the interface into two relaxed slabs, with the film still strained.", "shortest_distance_across_A": "The shortest distance between an atom of the substrate and one of the film.", "contact_potential_eV": "The film's work function less the substrate's, on the bare faces that join."}, "search": ["the learned potential PET-MAD, with D3's dispersion, relaxed 48 placings of 6 pairs of endings, and has a work of separation of 5.84 J/m² for this one", "W₂C ends, before relaxing and in one cell of its face, in W₂C, W₂C at 1.6 Å", "Nb₃Au ends, before relaxing and in one cell of its face, in Nb₂, Nb₂ at 0.9 Å, Au₂ at 1.8 Å, Nb₂ at 2.8 Å"], "other_endings": ["in the same DFT with W₂C ending in W₂C, W₂C at 1.5 Å, which ranks 0.40 J/m² behind: contact potential −0.18 eV and work of separation 5.31 J/m², with a bare work function of 4.46 eV for W₂C and Nb–C nearest across (its joined cell's furthest atom, of Nb, moved 0.71 Å)", "in the same DFT with W₂C ending in W₂C, W₂C at 1.5 Å and Nb₃Au ending in Au, Nb₂ at 0.9 Å, Nb₂ at 1.8 Å, Nb₂ at 2.8 Å (the cut goes through a plane of Au₂, and leaves it partly filled, with Au), which ranks 0.82 J/m² behind: contact potential +0.00 eV and work of separation 4.81 J/m², with a bare work function of 4.46 eV for W₂C, a bare work function of 4.46 eV for Nb₃Au and Nb–C nearest across (its joined cell's furthest atom, of Nb, moved 2.25 Å; less sure, for a rearranged joined cell)"], "bonding": "shortest distance across 2.16 Å (Nb–C, the film's atom first); contacts within 1.17 times their covalent radii and 0.7 Å of both atoms' shortest: Nb–C 8.2 per nm² at 2.16–2.24 Å, Nb–W 16.4 per nm² at 2.60–3.16 Å", "structure": {"cell_A": [[0.0, 5.194, 0.0], [-14.114, 0.0, 0.0], [0.0, 0.0, 40.32]], "symbols": "C W W W W C C W W W W C C W W W W C C W W W W C C W W W W C C W W W W C C W W W W C C W W W W C C W W W W C C W W W W C C W W W W C C W W W W C Nb Nb Au Au Nb Nb Nb Nb Nb Nb Au Au Nb Nb Nb Nb Nb Nb Au Au Nb Nb Nb Nb Nb Nb Au Au Nb Nb Nb Nb Nb Nb Au Au Nb Nb Nb Nb Nb Nb Au Au Nb Nb Nb Nb Nb Nb Au Au Nb Nb Nb Nb Nb Nb Au Au Nb Nb Nb Nb", "substrate_atoms": 72, "positions_from_the_learned_potential_A": [[-7.06, 3.9, 7.05], [-8.04, 2.19, 7.34], [-6.07, 0.4, 7.34], [-8.22, 4.77, 8.69], [-5.9, 3.01, 8.69], [-9.41, 1.29, 8.68], [-9.41, 3.89, 10.2], [-5.91, 0.43, 10.21], [-8.21, 2.17, 10.21], [-5.84, 3.02, 11.72], [-8.27, 4.77, 11.72], [-7.06, 1.3, 11.75], [-7.02, 3.9, 13.21], [-8.25, 2.19, 13.21], [-5.84, 0.44, 13.27], [-8.21, 4.79, 14.67], [-5.89, 3.03, 14.78], [-9.41, 1.32, 14.74], [-9.45, 3.92, 16.15], [-5.88, 0.48, 16.37], [-8.2, 2.22, 16.21], [-5.91, 3.11, 17.79], [-8.27, 4.91, 17.54], [-7.09, 1.42, 17.86], [-2.36, 3.9, 7.05], [-3.34, 2.19, 7.34], [-1.36, 0.4, 7.34], [-3.51, 4.77, 8.69], [-1.19, 3.01, 8.69], [-4.71, 1.29, 8.68], [-4.7, 3.89, 10.2], [-1.2, 0.43, 10.21], [-3.5, 2.17, 10.21], [-1.14, 3.02, 11.72], [-3.57, 4.77, 11.72], [-2.35, 1.3, 11.75], [-2.37, 3.89, 13.22], [-3.56, 2.16, 13.27], [-1.16, 0.41, 13.23], [-3.51, 4.74, 14.79], [-1.2, 3.01, 14.73], [-4.69, 1.29, 14.82], [-4.69, 3.89, 16.32], [-1.2, 0.4, 16.26], [-3.52, 2.09, 16.39], [-1.21, 2.93, 17.67], [-3.42, 4.64, 17.82], [-2.27, 1.17, 17.93], [-11.77, 3.9, 7.05], [-12.74, 2.19, 7.34], [-10.77, 0.4, 7.34], [-12.92, 4.77, 8.69], [-10.6, 3.01, 8.69], [-0.0, 1.29, 8.68], [-0.0, 3.89, 10.2], [-10.61, 0.43, 10.21], [-12.91, 2.17, 10.21], [-10.55, 3.02, 11.72], [-12.98, 4.77, 11.72], [-11.76, 1.3, 11.75], [-11.77, 3.9, 13.19], [-12.99, 2.17, 13.21], [-10.55, 0.43, 13.21], [-12.92, 4.76, 14.73], [-10.62, 3.03, 14.71], [-0.01, 1.28, 14.76], [-14.1, 3.88, 16.24], [-10.63, 0.48, 16.23], [-12.91, 2.16, 16.23], [-10.64, 3.08, 17.67], [-12.84, 4.78, 17.69], [-11.75, 1.33, 17.87], [-11.59, 1.3, 33.26], [-9.9, 3.9, 33.27], [-12.57, 3.89, 32.58], [-8.92, 1.3, 32.58], [-6.27, 1.29, 31.59], [-8.15, 3.89, 31.59], [-10.74, 5.19, 30.68], [-10.74, 2.6, 30.68], [-8.09, 1.3, 29.79], [-6.34, 3.89, 29.79], [-8.99, 3.89, 28.78], [-12.5, 1.29, 28.78], [-9.82, 1.29, 27.81], [-11.66, 3.89, 27.81], [-7.22, 0.0, 26.9], [-7.22, 2.6, 26.9], [-11.66, 1.29, 25.99], [-9.82, 3.89, 25.99], [-12.51, 3.89, 25.0], [-8.98, 1.29, 25.0], [-6.37, 1.3, 24.05], [-8.09, 3.89, 24.06], [-10.72, 5.15, 23.24], [-10.77, 2.54, 23.15], [-8.27, 1.44, 22.1], [-6.29, 3.93, 22.25], [-8.91, 4.11, 21.38], [-12.45, 1.02, 21.38], [-10.25, 0.63, 19.36], [-11.38, 3.67, 20.36], [-6.8, 0.21, 19.63], [-8.38, 2.58, 19.21], [-4.53, 1.3, 33.26], [-2.85, 3.9, 33.27], [-5.51, 3.89, 32.58], [-1.86, 1.3, 32.58], [-13.33, 1.29, 31.59], [-1.1, 3.89, 31.59], [-3.69, 5.19, 30.68], [-3.69, 2.6, 30.68], [-1.04, 1.3, 29.79], [-13.39, 3.89, 29.79], [-1.93, 3.89, 28.78], [-5.44, 1.29, 28.78], [-2.76, 1.29, 27.81], [-4.61, 3.89, 27.81], [-0.16, 0.0, 26.9], [-0.16, 2.6, 26.9], [-4.6, 1.29, 25.99], [-2.77, 3.89, 25.99], [-5.45, 3.89, 25.0], [-1.92, 1.29, 25.0], [-13.44, 1.29, 24.02], [-1.04, 3.91, 23.96], [-3.64, 0.04, 23.05], [-3.63, 2.63, 23.21], [-1.13, 1.38, 22.07], [-13.36, 3.75, 22.13], [-1.96, 3.92, 21.21], [-5.4, 1.45, 21.42], [-3.09, 1.61, 19.88], [-4.6, 3.94, 20.15], [-0.78, 0.14, 19.22], [-13.22, 2.28, 19.21]], "relaxed_positions_A": [[-7.06, 3.9, 7.05], [-8.04, 2.19, 7.34], [-6.07, 0.4, 7.34], [-8.22, 4.77, 8.69], [-5.9, 3.01, 8.69], [-9.41, 1.29, 8.68], [-9.41, 3.89, 10.2], [-5.91, 0.43, 10.21], [-8.21, 2.17, 10.21], [-5.84, 3.02, 11.72], [-8.27, 4.77, 11.72], [-7.06, 1.3, 11.75], [-7.03, 3.89, 13.21], [-8.25, 2.19, 13.22], [-5.85, 0.44, 13.25], [-8.21, 4.79, 14.71], [-5.9, 3.02, 14.79], [-9.42, 1.32, 14.74], [-9.45, 3.91, 16.17], [-5.87, 0.44, 16.34], [-8.21, 2.22, 16.21], [-5.91, 3.09, 17.8], [-8.26, 4.88, 17.58], [-7.07, 1.4, 17.85], [-2.36, 3.9, 7.05], [-3.34, 2.19, 7.34], [-1.36, 0.4, 7.34], [-3.51, 4.77, 8.69], [-1.19, 3.01, 8.69], [-4.71, 1.29, 8.68], [-4.7, 3.89, 10.2], [-1.2, 0.43, 10.21], [-3.5, 2.17, 10.21], [-1.14, 3.02, 11.72], [-3.57, 4.77, 11.72], [-2.35, 1.3, 11.75], [-2.36, 3.89, 13.22], [-3.55, 2.16, 13.26], [-1.15, 0.41, 13.23], [-3.5, 4.76, 14.8], [-1.21, 3.0, 14.77], [-4.7, 1.29, 14.8], [-4.69, 3.88, 16.31], [-1.2, 0.4, 16.27], [-3.53, 2.1, 16.36], [-1.23, 2.96, 17.7], [-3.41, 4.64, 17.81], [-2.29, 1.19, 17.94], [-11.77, 3.9, 7.05], [-12.74, 2.19, 7.34], [-10.77, 0.4, 7.34], [-12.92, 4.77, 8.69], [-10.6, 3.01, 8.69], [-0.0, 1.29, 8.68], [-0.0, 3.89, 10.2], [-10.61, 0.43, 10.21], [-12.91, 2.17, 10.21], [-10.55, 3.02, 11.72], [-12.98, 4.77, 11.72], [-11.76, 1.3, 11.75], [-11.78, 3.9, 13.19], [-12.99, 2.17, 13.22], [-10.56, 0.42, 13.21], [-12.91, 4.77, 14.75], [-10.64, 3.03, 14.72], [-0.0, 1.29, 14.77], [-14.1, 3.89, 16.26], [-10.62, 0.47, 16.24], [-12.9, 2.16, 16.25], [-10.61, 3.07, 17.72], [-12.84, 4.78, 17.73], [-11.73, 1.34, 17.89], [-11.56, 1.26, 33.31], [-9.87, 3.86, 33.31], [-12.54, 3.86, 32.62], [-8.89, 1.26, 32.62], [-6.25, 1.26, 31.63], [-8.12, 3.86, 31.64], [-10.71, 5.16, 30.72], [-10.71, 2.56, 30.72], [-8.06, 1.26, 29.84], [-6.31, 3.85, 29.84], [-8.96, 3.85, 28.83], [-12.47, 1.26, 28.82], [-9.79, 1.26, 27.85], [-11.64, 3.86, 27.86], [-7.19, -0.03, 26.95], [-7.19, 2.56, 26.95], [-11.63, 1.26, 26.03], [-9.8, 3.86, 26.03], [-12.48, 3.85, 25.05], [-8.95, 1.26, 25.04], [-6.32, 1.25, 24.13], [-8.08, 3.88, 24.12], [-10.69, 5.12, 23.27], [-10.74, 2.51, 23.13], [-8.23, 1.46, 22.19], [-6.28, 3.94, 22.31], [-8.88, 4.12, 21.39], [-12.45, 1.0, 21.43], [-10.24, 0.62, 19.37], [-11.45, 3.73, 20.38], [-6.76, 0.19, 19.64], [-8.37, 2.54, 19.23], [-4.5, 1.26, 33.31], [-2.82, 3.86, 33.31], [-5.48, 3.86, 32.62], [-1.83, 1.26, 32.62], [-13.3, 1.26, 31.63], [-1.07, 3.86, 31.64], [-3.66, 5.16, 30.72], [-3.66, 2.56, 30.72], [-1.01, 1.26, 29.84], [-13.36, 3.85, 29.84], [-1.9, 3.85, 28.83], [-5.41, 1.26, 28.82], [-2.73, 1.26, 27.85], [-4.58, 3.86, 27.86], [-0.13, -0.03, 26.95], [-0.13, 2.56, 26.95], [-4.57, 1.26, 26.03], [-2.74, 3.86, 26.03], [-5.42, 3.85, 25.05], [-1.89, 1.26, 25.04], [-13.38, 1.25, 24.12], [-1.04, 3.87, 24.01], [-3.64, -0.0, 23.05], [-3.59, 2.58, 23.2], [-1.12, 1.3, 22.15], [-13.35, 3.7, 22.22], [-1.9, 3.83, 21.2], [-5.43, 1.46, 21.48], [-3.13, 1.59, 19.89], [-4.61, 3.9, 20.16], [-0.81, 0.15, 19.25], [-13.22, 2.26, 19.23]], "largest_force_eV_per_A": 0.071}, "run_times": ["structure search with the learned potential PET-MAD and D3 (136 atoms): 492 s on 16 vCPUs (AMD EPYC).", "r²SCAN+rVV10 relaxation of a slab in our DFT code, 7 runs (64 to 136 atoms): 41 to 1,443 s each on 16 vCPUs (AMD EPYC, Intel Xeon).", "r²SCAN+rVV10 single point of a slab in our DFT code, 7 runs (64 to 136 atoms): 31 to 357 s each on 16 vCPUs (Intel Xeon)."]}